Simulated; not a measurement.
{"formula": "BiSeBr", "space_group": "Pnma", "property": "surface energy and band edges", "of": {"face": "(0 0 1)", "termination": "Br, with Bi at 1.89 Å beneath it as cut"}, "method": {"name": "r²SCAN+rVV10 on a slab, with HSE06 for the band edges that are marked so", "program": "dft", "known_error": "In our tests on ten faces, ionisation energies were on average 0.4 eV off in HSE06 and 0.8 in r²SCAN, and up to 1.1 and 1.7 too low (MgO), and seven faces' affinities 0.3 and 0.4 eV off on average, and up to 0.9 and 1.2; the surface energy is untested."}, "notes": ["Layers, chains or molecules can stay where the learned potential left them, with forces under the limit, so the outer atoms' moves are unsure.", "The cut isn't flat, but goes round some atoms.", "The cut breaks only long contacts, 11.7 Bi–Br (3.59 Å) per nm², for the two new faces together.", "The slab is bare and stoichiometric. A learned potential (PET-OMat) chose its cut and starting positions, from which r²SCAN+rVV10 relaxed it, with its middle held. A reconstruction may have been missed.", "The remaining notes are on the crystal's structure and ground state.", "Without spin–orbit coupling, the gap in r²SCAN+rVV10 of a compound of Pb, Bi or Po can be far wider than the real one, as it is in PbTe and Bi₂Te₃.", "With spin–orbit coupling a gap in r²SCAN+rVV10 is usually too narrow, so it needn't be nearer the real one than the gap without."], "structure": {"cell": {"a": 8.295, "b": 4.114, "c": 10.473}, "sites": [["Bi", "4c", 0.1305, 0.25, 0.1336], ["Se", "4c", 0.3191, 0.25, 0.4513], ["Br", "4c", 0.0204, 0.25, 0.6863]], "relaxed_in": "r²SCAN+rVV10", "starting_structure": "a calculated one from the Materials Project", "slab": {"atoms": 24, "thickness_A": 20.9, "surface_cell": {"a": 4.11, "b": 8.29, "gamma": 90.0}}}, "values": {"surface_energy_J_per_m2": 0.31, "ionisation_energy_eV": 6.7, "electron_affinity_eV": 4.84, "ionisation_energy_hse06_eV": 6.95, "electron_affinity_hse06_eV": 4.76, "gap_at_face_eV": 1.87, "tensile_surface_stress_averaged_over_directions_N_per_m": 0.0, "outer_atoms_move_out_from_slab_middle_A": {"Br": 0.09}}, "ground_state": {"method": "r²SCAN+rVV10", "program": "dft", "energy_above_hull_meV_per_atom": 0, "magnetic_order": "none"}, "notes_on_the_results": {"notes": ["The values leave out spin–orbit coupling, which takes the crystal's gap from 1.87 to 1.18 eV, and can move both band edges."]}, "run_times": {"this_property": ["The learned potential PET-OMat, first guess at the structure, which DFT may not use (12 atoms): 18 s on 4 vCPUs (AMD EPYC).", "The learned potential PET-OMat, screening and relaxations of candidate slabs, 3 runs (at most 128 atoms): from 38 s (1 face) to 10 min (14 faces) on 16 vCPUs (AMD EPYC), summing to 12 min.", "r²SCAN+rVV10 relaxation in a fixed cell, 5 runs (8 k-points, cell with vacuum): from 22 s (24 atoms, 2 steps) to 48 s (36 atoms, 4 steps) on 16 vCPUs, summing to 2.9 min.", "r²SCAN+rVV10 relaxation in a fixed cell (12 atoms, 8 k-points, cell with vacuum, 5 steps): 38 s on 4 vCPUs (Intel Xeon).", "r²SCAN+rVV10 single point, 9 runs: from 12 s (12 atoms, 30 k-points) to 47 s (24 atoms, 10 k-points, cell with vacuum) on 4 vCPUs (Intel Xeon), summing to 3.7 min.", "r²SCAN+rVV10 single point, 3 runs (10 k-points, cell with vacuum): from 18 s (24 atoms) to 28 s (36 atoms) on 16 vCPUs (Intel Xeon), summing to 71 s.", "r²SCAN+rVV10 single point with band energies, 3 runs (cell with vacuum): from 52 s (24 atoms, 15 k-points, bands at 26 k-points) to 55 s (36 atoms, 10 k-points, bands at 21 k-points) on 16 vCPUs (Intel Xeon), summing to 2.7 min.", "r²SCAN+rVV10 single point with band energies, 2 runs (12 atoms, bands at 1 k-point): 15 s (30 k-points) and 16 s (32 k-points) on 4 vCPUs (Intel Xeon).", "HSE06 single point with band energies (12 atoms, 32 k-points, bands at 3 k-points): 31 s on 16 vCPUs (AMD EPYC).", "HSE06 single point, 3 runs (cell with vacuum): from 20 s (12 atoms, 6 k-points) to 73 s (24 atoms, 6 k-points) on 16 vCPUs, summing to 2.0 min.", "Together these used 6.1 vCPU-hours.", "These runs were for 3 cuts of its faces together."]}}